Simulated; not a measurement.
{"formula": "Ca4YO(BO3)3", "space_group": "Cm", "property": "effective masses", "method": {"name": "r²SCAN without spin–orbit coupling or phonons, as the bare bands' conductivity masses, averaged over each edge's carriers at 300 K", "program": "The DFT code and BoltzTraP2 26.3.1", "known_error": "We have no test on bands as narrow as its holes', whose masses depend strongly on the functional, and whose real carriers often hop as small polarons, while in our tests the electrons' masses of 12 semiconductors were 8% off HSE06's."}, "notes": ["A carrier's mass is the harmonic mean over directions.", "The distance to the next band is the least at one k-point, among the states within 0.1 eV of the edge.", "The remaining notes are on the crystal's structure and ground state.", "The gap in r²SCAN is typically 20 to 30% too narrow, by our tests."], "structure": {"cell": {"a": 8.056, "b": 15.989, "c": 3.524, "beta": 101.22}, "sites": [["Ca", "4b", 0, 0.1121, 0], ["Ca", "4b", 0.1206, 0.317, 0.326], ["Y", "2a", 0.3615, 0, 0.6756], ["B", "2a", 0.7316, 0, 0.3722], ["B", "4b", 0.3081, 0.194, 0.7538], ["O", "2a", 0.1898, 0, 0.0958], ["O", "2a", 0.557, 0, 0.2762], ["O", "4b", 0.1494, 0.1729, 0.5569], ["O", "4b", 0.3179, 0.4254, 0.4201], ["O", "4b", 0.3297, 0.2684, 0.9514], ["O", "4b", 0.4442, 0.1411, 0.7492]], "relaxed_in": "r²SCAN", "starting_structure": "a calculated one from the Materials Project"}, "values": {"electron_mass_mₑ": 0.7, "electron_masses_by_direction_mₑ": {"at 6° from c": 0.47, "along b": 0.77, "at 6° from the normal to the bc plane": 1.2}, "electron_density_of_states_mass_mₑ": 0.71, "effective_density_of_conduction_states_at_300_K_per_cm3": 1.5e+19, "conduction_bottom_at": "Γ", "distance_to_the_next_conduction_band_eV": 0.67, "hole_mass_mₑ": 3.8, "hole_masses_by_direction_mₑ": {"along b": 2.5, "at 15° from [101]": 2.9, "at 28° from [10−1]": 21}, "hole_density_of_states_mass_mₑ": 4.5, "effective_density_of_valence_states_at_300_K_per_cm3": 2.4e+20, "valence_top_at": "Γ", "distance_to_the_next_valence_band_eV": 0.15}, "ground_state": {"method": "r²SCAN", "program": "dft", "energy_above_hull_meV_per_atom": 2, "magnetic_order": "none"}, "run_times": {"this_property": ["r²SCAN single point with band energies, 5 runs (18 atoms, 48 k-points): from 14 s (bands at 78 k-points) to 32 s (bands at 320 k-points) on 16 vCPUs (AMD EPYC), summing to 1.8 min.", "BoltzTraP2, band interpolation and Boltzmann transport (18 atoms, 4 bands, 592 irreducible k-points): 8 s on 4 vCPUs (AMD EPYC).", "Together these used 30 vCPU-minutes."]}}